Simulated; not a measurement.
{"formula": "C16H28MnN10O10", "space_group": "P-1", "property": "magnetic ground state among collinear orders", "method": {"name": "r²SCAN+rVV10", "program": "dft", "known_error": "On insulators without a U in our tests, it told rightly whether a magnet has a net moment or is an antiferromagnet in 124 of 135, missed measured ordered moments by 0.4 μB on average, and gave an order to 9 of 22 that really have none. Its competing phases and elements may have used any of our builds. Put on one zero, their energies agreed within 0.13 meV per atom in nine of ten, but about one magnetic run in fifty ended in another state."}, "notes": ["The moments are spins alone, and a site's is that within a sphere whose radius is about 0.4 of its atom's shortest bond.", "Without a U, the gap in r²SCAN+rVV10 of a compound with moments on an open d shell can be several times too narrow."], "caution": "Some of these results are doubtful; see the notes after them.", "structure": {"cell": {"a": 7.55, "b": 9.028, "c": 9.112, "alpha": 95.95, "beta": 106.97, "gamma": 96.16}, "sites": [["Mn", "1a", 0, 0, 0], ["C", "2i", 0.0764, 0.857, 0.3181], ["C", "2i", 0.1411, 0.7887, 0.5867], ["C", "2i", 0.2503, 0.0725, 0.3621], ["C", "2i", 0.2554, 0.6633, 0.6005], ["C", "2i", 0.276, 0.0221, 0.5022], ["C", "2i", 0.3995, 0.6363, 0.7231], ["C", "2i", 0.4366, 0.3171, 0.8613], ["C", "2i", 0.454, 0.6001, 0.2308], ["O", "2i", 0.0084, 0.5378, 0.8173], ["O", "2i", 0.1178, 0.2357, 0.0615], ["O", "2i", 0.257, 0.9622, 0.9463], ["O", "2i", 0.3095, 0.3775, 0.8959], ["O", "2i", 0.4836, 0.1929, 0.8966], ["N", "2i", 0.1253, 0.9685, 0.2476], ["N", "2i", 0.1645, 0.885, 0.4722], ["N", "2i", 0.2121, 0.5411, 0.4897], ["N", "2i", 0.3196, 0.4406, 0.5373], ["N", "2i", 0.4343, 0.4982, 0.6785], ["H", "2i", 0.0213, 0.2435, 0.7369], ["H", "2i", -0.0067, 0.7417, 0.5531], ["H", "2i", 0.0574, 0.4927, 0.2941], ["H", "2i", 0.0556, 0.3147, 0.1018], ["H", "2i", 0.1281, 0.5007, 0.8397], ["H", "2i", 0.1879, 0.2842, 0.9994], ["H", "2i", 0.1751, 0.8591, 0.6986], ["H", "2i", 0.309, 0.1772, 0.3366], ["H", "2i", 0.3373, 0.0516, 0.9362], ["H", "2i", 0.3381, 0.9028, 0.0135], ["H", "2i", 0.3615, 0.0683, 0.6184], ["H", "2i", 0.3258, 0.5348, 0.1509], ["H", "2i", 0.4155, 0.6804, 0.3097], ["H", "2i", 0.4738, 0.7007, 0.8348]], "relaxed_in": "r²SCAN+rVV10", "starting_structure": "a measured one from the Crystallography Open Database"}, "values": {"magnetic_order": "ferromagnetic", "kind_of_order_is_decided_in_this_method": false, "net_moment_μB_per_formula_unit": 5.0, "magnetisation_T": 0.1, "site_moments_μB": {"Mn": 4.25}, "list_of_orders": [{"order": "spins opposed in all of the Mn–Mn pairs at 7.55 Å, none at 9.03 Å and none at 9.11 Å", "energy_meV_per_magnetic_atom": -0.1}, {"order": "spins opposed in all of the Mn–Mn pairs at 7.55 Å, all at 9.03 Å and none at 9.11 Å", "energy_meV_per_magnetic_atom": 0.0}, {"order": "spins opposed in all of the Mn–Mn pairs at 7.55 Å, all at 9.03 Å and all at 9.11 Å", "energy_meV_per_magnetic_atom": 0.0}, {"order": "spins opposed in all of the Mn–Mn pairs at 7.55 Å, none at 9.03 Å and all at 9.11 Å", "energy_meV_per_magnetic_atom": 0.0}, {"order": "parallel spins", "energy_meV_per_magnetic_atom": 0}]}, "ground_state": {"method": "r²SCAN+rVV10", "program": "dft", "energy_above_hull_meV_per_atom": 193}, "notes_on_the_results": {"notes": ["By their coarse meshes of k-points, the list's energies can be several meV off.", "Its volume ends 6% smaller than in the measured structure from which it began. The calculation leaves out thermal and zero-point expansion.", "The magnetic order is undecided, since the lowest states are too close to rank with confidence. One of them has opposed spins and no net moment, and the values are for another. The spins lie 7.6 Å or more apart and hardly couple, so they would be paramagnetic at all but the lowest temperatures.", "This is the lowest state found from eight collinear starts. The list's distances and energies, per Mn, are from rougher runs with fewer k-points, on the structure relaxed from parallel spins. With the full k-points, and relaxed only where that promised a gain, the best other state lies within 0.1 meV per Mn of it. The list leaves out further states, from 0.0 up.", "Holding a net 1 μB per Mn in place of 5 costs 1.9 eV with no atom moved, so that wasn't relaxed. Holding a net 3 μB per Mn in place of 5 costs 1.7 eV with no atom moved, so that wasn't relaxed."]}}